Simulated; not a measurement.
{"formula": "V2Pd3Au2", "space_group": "P-1", "property": "Mössbauer parameters", "of": {"nucleus": "197Au"}, "method": {"name": "r²SCAN", "program": "dft", "known_error": "Those of linear gold(I) were 11 to 38% too small, and those of square-planar gold(III) up to 1.9 mm/s off, most of all where the measured one is near zero. These runs use the DFT code's usual PAW data, as the ground state did."}, "notes": ["The hyperfine field rests on the calculated magnetic order, leaves out its orbital and dipolar parts, which can be as large, and isn't given as a value. It has hardly been tested at this nucleus, and may be several times off.", "Spin–orbit coupling is left out, which can move the gradients at and beside Au. In our tests it moved some heavy elements' by next to nothing, and Bi's in Bi₂Se₃ by over half.", "The gradients are those of the magnetic state, whose order, uneven filling of the orbitals or slight distortion can give a site a gradient or an asymmetry that the structure's symmetry forbids."], "caution": "The crystal's structure or ground state is in some doubt; see the notes after the results.", "structure": {"cell": {"a": 2.795, "b": 4.767, "c": 8.485, "alpha": 84.48, "beta": 89.72, "gamma": 73.38}, "sites": [["V", "2i", 0.2993, 0.4342, 0.1349], ["Pd", "1a", 0, 0, 0], ["Pd", "2i", 0.4224, 0.15, 0.7283], ["Au", "2i", 0.1389, 0.7175, 0.5792]], "relaxed_in": "r²SCAN", "starting_structure": "a calculated one from the Alexandria database"}, "values": {"sites": {"Au": {"isomer_shift_mm_per_s": null, "quadrupole_splitting_mm_per_s": 0.53, "Vzz_1e21_V_per_m2": 4.51, "asymmetry": 0.79, "Vzz_axis": "at 54° to its shortest bond (to Pd)", "contact_hyperfine_field_T": null}}}, "ground_state": {"method": "r²SCAN", "program": "dft", "energy_above_hull_meV_per_atom": null, "magnetic_order": "antiferromagnetic"}, "notes_on_the_results": {"notes": ["The parameters are for atoms at rest. Velocities are for the γ ray of 77.3 keV. The splitting has the sign of eQVzz, for the ground level's tabulated quadrupole moment Q of +547 mb (Stone, IAEA, INDC(NDS)-0833, 2021).", "At Au the isomer shift comes out as +1.69 mm/s.", "At Au the calculation gives a contact hyperfine field of size 12.9 T.", "By Löwdin's projections in the DFT code, Au's d orbitals hold 9.70 electrons, and dxy + dx²−y² − (dxz + dyz)/2 − dz² is +0.02, with z along the axis of Vzz. These counts move charge from anions to cations, so they compare only between sites with like neighbours, and to about 0.03 electron. A positive imbalance makes Vzz more positive, but uneven p orbitals, which aren't counted, often outweigh it.", "The isomer shift is against a source in Pt, from the density at the nucleus by a straight line that is fitted to the measured shifts of 12 sites. It misses those by nearly a fifth of their range, so the shift isn't given as a value.", "The remaining notes are on the crystal's structure and ground state.", "The crystal's relaxation began in space group C2/m with 7 atoms in the primitive cell, and didn't keep that symmetry.", "Only some starts reach its moments, and DFT often gives such a metal moments that the real one lacks, so this one's may not be real.", "We don't give the energy above the hull, which is in doubt."]}, "run_times": {"this_property": ["r²SCAN single point with electric field gradients (14 atoms, 936 k-points, spin-polarised): 5.2 min on 16 vCPUs (Intel Xeon).", "r²SCAN single point with electric field gradients on a coarser k-mesh as a check (14 atoms, 440 k-points, spin-polarised): 2.3 min on 16 vCPUs (Intel Xeon).", "r²SCAN single point (14 atoms, 480 k-points, spin-polarised): 4.3 min on 16 vCPUs (Intel Xeon).", "Together these used 3.1 vCPU-hours."]}}